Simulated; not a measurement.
{"formula": "Hg3Se2Br2", "space_group": "C2/m", "property": "relaxed structure and ground state", "method": {"name": "revPBE+D3", "program": "dft", "in_general": "The crystal is relaxed with density functional theory in a plane-wave PAW code, using revPBE+D3, with spin. That is revPBE, a GGA functional, with the D3(BJ) correction for dispersion forces. DFT starts from a learned potential's guess (PET-MAD or PET-OMat) where that lies near the starting structure, and from the starting structure too where the guess goes far. A few collinear magnetic orders are tried wherever a moment survives, and the relaxation keeps the starting symmetry unless such an order lowers it. All this is at 0 K, for perfectly ordered crystals, without zero-point energy, spin–orbit coupling or a Hubbard U."}, "structure": {"cell": {"a": 17.433, "b": 9.15, "c": 9.987, "beta": 90.36}, "sites": [["Hg", "4e", 0.25, 0.25, 0], ["Hg", "4g", 0, 0.2384, 0], ["Hg", "4i", 0.2209, 0, 0.2861], ["Hg", "4i", 0.4672, 0, 0.7237], ["Hg", "8j", 0.1236, 0.2244, 0.7007], ["Se", "8j", 0.0215, 0.2256, 0.2529], ["Se", "8j", 0.2314, 0.2758, 0.2535], ["Br", "4i", 0.1109, 0, 0.5003], ["Br", "4i", 0.1279, 0, 0.9796], ["Br", "4i", 0.3718, 0, 0.4745], ["Br", "4i", 0.3773, 0, 0.0303]], "relaxed_in": "revPBE+D3", "starting_structure": "a measured one from the Crystallography Open Database", "before_relaxation": {"space_group": "C2/m", "cell": {"a": 17.529, "b": 9.408, "c": 9.775, "beta": 90.49}, "sites": [["Hg", "4e", 0.25, 0.25, 0], ["Hg", "4g", 0, 0.2354, 0], ["Hg", "4i", 0.227, 0, 0.2855], ["Hg", "4i", 0.4751, 0, 0.7295], ["Hg", "8j", 0.124, 0.2236, 0.7012], ["Se", "8j", 0.0182, 0.2355, 0.2549], ["Se", "8j", 0.2347, 0.264, 0.254], ["Br", "4i", 0.1176, 0, 0.51], ["Br", "4i", 0.1259, 0, 0.9776], ["Br", "4i", 0.3757, 0, 0.4783], ["Br", "4i", 0.3769, 0, 0.025]]}}, "values": {"volume_Å3_per_atom": 28.45, "density_g_per_cm3": 7.67, "formation_energy_eV_per_atom": -0.328, "band_gap_eV": 1.28, "least_direct_gap_eV": 1.34, "magnetic_order": "none"}, "measured": ["Measured at an unlisted temperature: a = 17.529 Å, b = 9.408 Å, c = 9.775 Å and β = 90.49° (Journal of Alloys and Compounds 365, 121, 2004; COD 1532891). The relaxed volume is 1.2% smaller. In the measured cell, the relaxed fractional coordinates put every atom within 0.15 Å of its measured place."], "notes_on_the_results": {"notes": ["Relaxed Hg₃Se₂Br₂: space group C2/m, 28 atoms in the primitive cell, 28.45 Å³ per atom, 7.67 g/cm³", "Neighbours: Hg1 and Hg2 have 2 Se at 2.55 to 2.56 Å (175 to 180° apart) and 4 Br at 3.13 to 3.23 Å. Hg3 has 2 Se at 2.55 Å (163° apart), 4 Br at 2.88 to 3.75 Å and 4 Hg at 3.70 Å. Hg4 has 2 Se at 2.53 Å (166° apart) and 4 Br (1 at 2.99, 2 at 3.45 and 1 at 3.65 Å). Hg5 has 2 Se at 2.57 Å (159° apart), 4 Br (2 at 2.87 to 3.07 and 2 at 3.46 to 3.68 Å) and 4 Hg (2 at 3.70, 1 at 3.71 and 1 at 3.72 Å). Se1 and Se2 have 3 Hg at 2.53 to 2.57 Å. Br1 has 3 Hg (2 at 2.87 and 1 at 2.88 Å). Br2 has 7 Hg (4 at 3.13, 1 at 3.45 and 2 at 3.46 Å). Br3 has 5 Hg at 2.99 to 3.45 Å. Br4 has 9 Hg at 3.20 to 3.75 Å. The shortest Hg–Hg distance is 3.69 Å.", "Formation energy: −0.328 eV per atom, from bcc Hg (space group Im-3m; revPBE+D3 puts this form 12 meV per atom lower than α-Hg), trigonal Se (space group P3_121) and solid Br₂ (space group Cmce).", "Magnetism: no moments survive from a start with parallel spins.", "Band gap (revPBE+D3): 1.28 eV, indirect, from the zone-boundary point k = (1, 0, 0) to Γ. The least direct gap is 1.34 eV, at Γ. Here k is in the reciprocal axes of the conventional cell."]}, "run_times": {"this_calculation": ["revPBE+D3 single point (28 atoms, 18 k-points, spin-polarised): 14 s on 16 vCPUs (AMD EPYC).", "revPBE+D3 relaxation, 2 runs (28 atoms): 25 s (50 k-points, 2 steps) and 36 s (18 k-points, 9 steps) on 16 vCPUs.", "revPBE+D3 single point with band energies, 2 runs (28 atoms, 18 k-points): 14 s (bands at 10 k-points) and 26 s (bands at 51 k-points) on 16 vCPUs.", "s-dftd3, D3 dispersion energies at several volumes (28 atoms): 1 s on 4 vCPUs (AMD EPYC).", "Together these used 31 vCPU-minutes."]}}